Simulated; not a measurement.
{"formula": "LaSiBO5", "space_group": "P3_1", "property": "Seebeck coefficient against doping and temperature", "of": {"carriers": "holes"}, "method": {"name": "Boltzmann equation at a constant relaxation time, on HSE06's bands with spin–orbit coupling, as our own script fitted them to its levels and r²SCAN's", "program": "The DFT code and BoltzTraP2 26.3.1"}, "notes": ["BoltzTraP2 interpolated the bands from 89 k-points that symmetry leaves distinct, and misses further points near the edges by about 2 meV.", "Each mass is that of one parabolic band with as many holes and the same conductivity or Seebeck coefficient.", "While one sign of carrier conducts, the coefficient depends on how the relaxation time changes with energy, and not on its length. The second set of values has scattering in proportion to the density of states, which in doped crystals missed measurements by more, nearly always falling short, and sometimes had the wrong sign.", "The highest power factor is sought among the dopings of 10¹⁷ to 10²¹ per cm³ that give the coefficient the carriers' own sign, and leave the Fermi level within 0.5 eV of the gap.", "Doping only moves the Fermi level in the static crystal's bands, which is crude at 10²¹ per cm³. Phonon drag and polarons are left out, and whether the crystal can be so doped or so heated isn't calculated.", "The remaining notes are on the crystal's structure and ground state.", "The gap in r²SCAN is typically 20 to 30% too narrow, by our tests."], "caution": "Some of these results are doubtful; see the notes after them.", "structure": {"cell": {"a": 6.89, "c": 6.738}, "sites": [["La", "3a", -0.0008, 0.4093, 0], ["Si", "3a", -0.002, 0.4135, 0.5016], ["B", "3a", 0.1011, 0.1133, 0.3123], ["O", "3a", -0.0513, 0.9476, 0.4518], ["O", "3a", 0.1348, 0.6068, 0.6611], ["O", "3a", 0.1532, 0.3465, 0.361], ["O", "3a", 0.3324, 0.1414, 0.3137], ["O", "3a", 0.5458, 0.3987, 0.6716]], "relaxed_in": "r²SCAN", "starting_structure": "a measured one from the Crystallography Open Database"}, "values": {"seebeck_coefficient_microvolt_per_K": null}, "ground_state": {"method": "r²SCAN", "program": "dft", "energy_above_hull_meV_per_atom": 0, "magnetic_order": "none"}, "notes_on_the_results": {"notes": ["The fit to HSE06's levels misses by more than our check allows. So the figures are only a guide, and aren't counted as this crystal's values.", "The bands are r²SCAN's, corrected by a fit to HSE06's own levels at 60 k-points. Near the edges the fit misses a point that is left out of it by about 30 meV, on average.", "The bands have a gap of 7.24 eV, against a gap of 5.14 eV in r²SCAN with spin–orbit coupling. HSE06 places f bands only roughly, so these results would be unreliable if the narrow f bands of La lay near a band edge, which this calculation doesn't tell.", "Within 0.3 eV of their top, the valence bands have maxima at Γ (one valley). Near the conduction band's bottom the fit misses one of HSE06's own levels by 79 meV.", "The values without an axis are for grains of all orientations side by side. It can conduct under 5% as well in the plane of a and b as it does at best, so the coefficient there is of little use.", "The remaining notes are on the crystal's structure and ground state.", "The crystal's relaxation moved far from the starting structure."], "on_the_method": {"known_error": "In our only tests with gaps over 1 eV in r²SCAN, on three oxides and TiCoSb, whose gaps reach 2.2 eV, it fell short of all 14 measured coefficients, typically by a third."}}, "run_times": {"this_property": ["r²SCAN+SOC single point with band energies, 6 runs (24 atoms, 4×4×4 k-mesh): from 23 s (bands at 6 k-points) to 66 s (bands at 50 k-points) on 16 vCPUs (AMD EPYC), summing to 4.1 min.", "Gaussian-process model of a hybrid's correction to the bands, 5 runs: 1 to 3 s each on 4 vCPUs (AMD EPYC), summing to 12 s.", "HSE06+SOC single point with band energies, 5 runs (24 atoms, 18 k-points, light settings): from 5.1 min (bands at 9 k-points) to 7.6 min (bands at 12 k-points) on 16 vCPUs (AMD EPYC), summing to 32 min.", "BoltzTraP2, band interpolation and Boltzmann transport (24 atoms, 60 bands, 89 irreducible k-points): 15 s on 4 vCPUs (AMD EPYC).", "BoltzTraP2, band interpolation and search for valleys (24 atoms, 60 bands, 89 irreducible k-points): 3 s on 4 vCPUs (AMD EPYC).", "Together these used 9.7 vCPU-hours."]}}